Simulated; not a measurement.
{"formula": "Sr4N2AtBr", "space_group": "R-3m", "property": "refractive index and optical absorption", "method": {"name": "r²SCAN+rVV10 by independent particles, moved to HSE06's gap, without excitons, local fields, phonons or spin–orbit coupling", "program": "dft", "known_error": "In our tests on 54 crystals with direct gaps over 1.2 eV, it missed the refractive index measured below the gap by 3% on average, while Abbe numbers were about a quarter too high, and absorption near the edge was often only half the measured."}, "notes": ["If p, d or f levels of At form a band edge, spin–orbit coupling mixes them, which can brighten a weak or forbidden transition, though not one that parity forbids.", "The onsets share the error of HSE06's gap. We have no test against measurement on compounds of Po or At, and in our tests on 56 of Tl, Pb or Bi, HSE06 without spin–orbit coupling missed the measured gap by 0.5 eV on average, and was usually too wide.", "Coordinates of k are in the reciprocal axes of the conventional cell.", "The remaining notes are on the crystal's structure and ground state.", "Nearly all the compounds of At from which the hull is built are copies of like elements' compounds, so a missing competing phase is likelier than usual.", "Spin–orbit coupling, left out unless a result names it, is strong in At. In our r²SCAN tests it raised four astatides' formation energies by 0.2 eV per At atom, lowered KAtF₄'s by as much, and narrowed the astatides' gaps by up to 0.9 eV.", "The gap in r²SCAN+rVV10 is typically 20 to 30% too narrow, by our tests.", "With spin–orbit coupling a gap in r²SCAN+rVV10 is usually too narrow, so it needn't be nearer the real one than the gap without."], "caution": "Some of these results are doubtful; see the notes after them.", "structure": {"cell": {"a": 3.975, "c": 45.403}, "sites": [["Sr", "6c", 0, 0, 0.1163], ["Sr", "6c", 0, 0, 0.3916], ["N", "6c", 0, 0, 0.246], ["At", "3a", 0, 0, 0], ["Br", "3b", 0, 0, 0.5]], "relaxed_in": "r²SCAN+rVV10", "starting_structure": "a guess, made by putting other elements into another crystal's structure, with its cell estimated from like compounds, by learned potentials and a fit to DFT's volumes"}, "values": {"refractive_index_at_long_wavelengths": 2.23, "electronic_permittivity": 4.97, "refractive_index_at_589_nm": 2.38, "refractive_index_at_589_nm_by_polarisation": {"across c": 2.37, "along c": 2.41}, "birefringence_at_long_wavelengths": 0.04, "birefringence_at_589_nm": 0.043, "abbe_number": 8.9, "onset_of_direct_absorption_at_1_per_μm_eV": 2.79, "onset_above_band_gap_eV": 0.11, "onset_of_direct_absorption_at_10_per_μm_eV": 3.43, "direct_absorption_at_589_nm_per_μm": 0, "efficiency_of_an_ideal_solar_cell_0.5_μm_thick_by_direct_absorption_percent": 7.0}, "ground_state": {"method": "r²SCAN+rVV10", "program": "dft", "energy_above_hull_meV_per_atom": 4, "magnetic_order": "none"}, "notes_on_the_results": {"notes": ["Every transition is moved up by 0.51 eV, which makes the least direct gap 2.76 eV, as in HSE06. The band gap in HSE06 is 2.68 eV, and without phonons nothing is absorbed between the two.", "The transition across r²SCAN+rVV10's least direct gap, at the zone-boundary point k = (0, 0.5, 1), is weak: its Kane energy 2|p|²/m is 0.54 eV, as a mean over polarisations (0.59 across c and 0.43 along c). That is summed over the 3 transitions within about 0.03 eV of the lowest. The first transition at that point whose mean Kane energy is 1 eV or more lies 2.90 eV higher.", "The polarisations' onsets lie close together: their spread, from where one reaches 1 per μm to where all do, is 0.01 eV.", "Up to 10 eV, the mean ε₂, smoothed by 0.1 eV, has 5 peaks, of which the lowest in energy and the most prominent are 6.2 at 4.1 eV, 5.8 at 7.2 eV, 5.9 at 8.1 eV and 5.1 at 9.3 eV.", "Sunlight (AM1.5G) offers 4.2 mA/cm² above the band gap of 2.68 eV, of which a film 500 nm thick on a mirror, with no reflection at its front, absorbs 3.2 by direct transitions. With only the radiative loss of a perfect absorber with that gap, a film's efficiency would be 7.0%.", "Spin–orbit coupling, which is left out, narrows the least direct gap by 0.82 eV, and may move the onsets by as much. The absorption at 589 nm could then be much stronger. The Abbe number would be lower, with the edge so near to blue light. A solar cell's efficiency could be far from this one."]}, "run_times": {"this_property": ["HSE06 single point with band energies (8 atoms, 49 k-points, bands at 3 k-points): 25 s on 16 vCPUs (Intel Xeon).", "r²SCAN+rVV10 single point with independent-particle optics, 2 runs (8 atoms, 100 k-points): 18 s (1 k-point for the optics, 35 empty bands) and 2.1 min (58 empty bands, k·p interpolation between the k-points) on 4 vCPUs (Intel Xeon).", "Together these used 16 vCPU-minutes."]}}